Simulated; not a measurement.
{"formula": "CuGaSe2", "space_group": "I-42d", "property": "the electronic and static permittivities, Born charges and optical vibrations at Γ", "method": {"name": "the dielectric response, starting from the crystal as relaxed in r²SCAN+rVV10", "program": "our DFT code", "as_run": ["Our DFT code calculated the response to a field by perturbation theory in r²SCAN, and the vibrations at Γ from displacements in r²SCAN+rVV10, for the relaxed crystal."], "in_general": "Perturbation theory gives the electronic permittivity and, except in most magnets, the Born charges. Where it can't take the ground state's functional, another stands in. Harmonic vibrations give the ions' part. Against measurements, r²SCAN's electronic permittivity was typically 5% off (HSE06's 2%), at worst 31% high or 66% low, and the top frequency 3%. Across 120 crystals, r²SCAN's static permittivity was typically 4% off below 20, and 21% above. Our DFT code gives the electrons' response and force constants. A repeat uses VASP. Our own scripts take slopes where runs give only forces or Berry phases, impose symmetry and sum rules, find the modes, and apply Gonze and Lee's formulas.", "caveats": ["In our tests r²SCAN's ε∞ was 7% above measurement in GaAs, but 29% in Cu₂O, whose band edge has d states."]}, "notes": ["Our DFT code calculated the response to a field by perturbation theory in r²SCAN, and the vibrations at Γ from displacements in r²SCAN+rVV10, for the relaxed crystal."], "caution": "Some of these results are doubtful; see the notes after them.", "values": {"electronic_permittivity": null, "static_permittivity": null, "refractive_index": null, "birefringence": null, "lowest_optical_vibration_at_Γ_in_cm⁻¹": null, "highest_vibration_at_Γ_without_the_longitudinal_shift_in_cm⁻¹": null, "highest_vibration_at_Γ_with_the_longitudinal_shift_in_cm⁻¹": null}, "structure": {"cell": {"a": 5.583, "c": 11.045}, "sites": [["Cu", "4a", 0, 0, 0], ["Ga", "4b", 0, 0, 0.5], ["Se", "8d", 0.2458, 0.25, 0.125]], "relaxed_in": "r²SCAN+rVV10", "starting_structure": "a measured one from the Crystallography Open Database"}, "notes_on_the_results": {"notes": ["This tool's values are printed only as calculated, and are too unsure to count as results. The response to a field didn't converge with the k-points. Our DFT code puts the error of ε∞ at 0.57.", "Electronic permittivity ε∞, with the ions held: 9.43 in the plane of a and b and 9.55 along c, with a mean of 9.47. Well below the gap and above the vibrations, the mean gives a refractive index of 3.077, and the birefringence is 0.019, with the higher index for a field along c. In r²SCAN, whose gaps are usually too narrow, the least direct gap is only 0.60 eV, so the index and the figures that follow from it may be too large. In our tests r²SCAN's ε∞ was 7% above measurement in GaAs, but 29% in Cu₂O, whose band edge has d states.", "Born charges in e, as means over directions: Cu +0.85, Ga +2.67, Se −1.76 (principal values −2.63, −1.46 and −1.18).", "Static permittivity, with the ions free and the cell held: 11.4 in the plane of a and b and 12.3 along c, with a mean of 11.7. Of the 2.25 that the ions add to the mean, 0.62 comes from the vibration at 242 cm⁻¹ (kinetic energy 54% Se and 46% Ga), 0.48 from that at 245 cm⁻¹ (61% Se and 39% Ga) and 0.44 from that at 245 cm⁻¹ (59% Ga and 40% Se). The lowest vibration that adds 0.1 or more is at 196 cm⁻¹ (55% Se and 38% Cu), and adds 0.36. The polar vibrations' mean frequency, weighted by what each adds and taken over inverse squares, is 225 cm⁻¹. That leaves out those under 159 cm⁻¹, which together add only 0.07.", "Optical vibrations at Γ, without the longitudinal shift, in cm⁻¹: 64* (×2), 83*, 92, 95* (×2), 159* (×2), 178, 184, 186, 196*, 199* (×2), 205, 242* (×2), 245*, 245* (×2), 250. Those marked * are infrared-active. The lowest one's kinetic energy is 52% Cu and 38% Se, and the highest one's 54% Ga and 46% Se. With the field that a long polar wave brings, the highest frequency in any direction is 265 cm⁻¹, and that vibration's kinetic energy is 54% Se and 46% Ga."], "on_the_method": {"caveats": ["This tool's values are printed only as calculated, and are too unsure to count as results.", "In r²SCAN, whose gaps are usually too narrow, the least direct gap is only 0.60 eV, so the index and the figures that follow from it may be too large."]}}, "run_times": {"this_calculation": ["Our DFT code, r²SCAN+rVV10 finite-difference Γ-point phonons with their ground state (8 atoms, 245 k-points): 2.6 min on 16 vCPUs (AMD EPYC).", "Our DFT code, r²SCAN DFPT permittivity and Born charges with their ground state, 2 runs (8 atoms): 5.8 min (245 k-points, 672-point k-mesh for the field's response in a reduced basis) and 7.6 min (864 k-points, 1,728-point k-mesh for the field's response in a reduced basis) on 16 vCPUs.", "Together these used 4.3 vCPU-hours."]}}